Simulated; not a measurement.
{"formula": "TaCo4B2", "space_group": "Cmmm", "property": "plasma frequency and Fermi velocity", "method": {"name": "r²SCAN", "program": "The DFT code and BoltzTraP2 26.3.1", "known_error": "In our tests on 28 metals, its plasma frequencies missed the measured ones by 13% in the median and were mostly too high, most of all in the magnets Fe and FeSn, at 1.7 and 2.6 times the measured."}, "notes": ["BoltzTraP2 interpolated the bands from 1260 irreducible k-points. The sums over the Fermi surface are at 300 K, without spin–orbit coupling. The plasma frequency is Drude's, unscreened. All electrons are taken to have one mean free path λ, which isn't calculated. Correlations that make electrons heavier are left out.", "These are the figures of the magnetic order that is given, and can change much with that order.", "The remaining notes are on the crystal's structure and ground state.", "r²SCAN puts the magnetic metals Cr, Fe and Co too low in energy beside many of their compounds, so one that has been made can seem unstable, most of all where that element is among its competing phases.", "r²SCAN can give a metal moments that are too large, or that the real one lacks, and can choose the wrong order."], "structure": {"cell": {"a": 3.363, "b": 12.197, "c": 3.367}, "sites": [["Ta", "2a", 0, 0, 0], ["Co", "4i", 0, 0.3201, 0], ["Co", "4j", 0, 0.1766, 0.5], ["B", "4j", 0, 0.4285, 0.5]], "relaxed_in": "r²SCAN", "starting_structure": "a calculated one from the Alexandria database"}, "values": {"plasma_frequency_eV": 4.56, "rms_fermi_velocity_1e5_m_per_s": 3.89, "resistivity_times_mean_free_path_1e-16_ohm_m2": 10.8, "lowest_plasma_frequency_eV": 4.16, "highest_plasma_frequency_eV": 4.78, "resistivity_times_mean_free_path_along_best_axis_1e-16_ohm_m2": 9.34, "resistivity_times_mean_free_path_along_worst_axis_1e-16_ohm_m2": 15.7, "spin_polarisation_of_current_percent": 52}, "ground_state": {"method": "r²SCAN", "program": "dft", "energy_above_hull_meV_per_atom": 91, "magnetic_order": "ferromagnetic"}, "notes_on_the_results": {"notes": ["The plasma frequency is 4.78 eV along a, 4.70 along c and 4.16 along b, with a root mean square of 4.56.", "The resistivity times λ is 9.34 × 10⁻¹⁶ Ω m² along a, 9.41 along c and 15.7 along b, with a harmonic mean of 10.8.", "The mean plasma frequency is 3.97 eV for the majority spin and 2.24 eV for the minority spin, which add in squares. In these sums the two spins have 0.18 and 0.34 states per eV and atom, with root-mean-square velocities of 5.70 and 2.38 × 10⁵ m/s. With one relaxation time, the current's spin polarisation is 52%, in favour of the majority spin."]}, "run_times": {"this_property": ["r²SCAN single point with band energies, 6 runs (7 atoms, 1,280 k-points, spin-polarised): from 11 s (bands at 190 k-points) to 15 s (bands at 320 k-points) on 16 vCPUs, summing to 76 s.", "BoltzTraP2, band interpolation and Boltzmann transport, 3 runs (7 atoms, 13 bands): from 11 s (190 irreducible k-points) to 19 s (1,260 irreducible k-points) on 4 vCPUs (AMD EPYC), summing to 42 s.", "Together these used 23 vCPU-minutes."]}}